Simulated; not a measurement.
{"formula": "BaY2CoO5", "space_group": "Pnma", "property": "magnetic ordering temperature, exchange couplings and magnons", "method": {"name": "r²SCAN+U (U = 2.3 eV on Co) fit to collinear orders' energies, with a classical Monte Carlo", "program": "The DFT code and UppASD 6.0.2", "known_error": "On oxides and fluorides with a U it was mostly too low, and came within a quarter of the measured ordering temperature for 7 of 9 in our first test but only 1 of 11 in a second, where it gave 0.1 to 2 times the measured one, and it was far too high for a ferromagnetic iodide."}, "notes": ["These values belong to the calculated collinear order, which may well not be the real one, and another order would have others.", "The couplings are from the energies of collinear orders, with the relaxed crystal held. 15 runs were made, in cells of up to 72 atoms. The k-meshes have 12 to 24 points.", "The model leaves out anisotropy, which can hold a collinear order against a small gain.", "The Curie–Weiss temperature is much rougher than an ordering temperature, and can have the wrong sign where couplings compete.", "A coupling's neighbours are the number of such pairs that an atom of its first site has, on average.", "With the same couplings, quantum spins S would have mean-field and Curie–Weiss temperatures (S + 1)/S times as large as these classical ones.", "With a U the couplings and magnons may still be too strong. Classical spins order too low, which can hide that in the temperature.", "The remaining notes are on the crystal's structure and ground state.", "In our tests on oxides, the gap in r²SCAN with a U missed measured ones by 0.5 eV on average, and was about as often too wide as too narrow.", "r²SCAN+U can choose the wrong magnetic order, or give one to a crystal that really has none."], "caution": "Some of these results are doubtful; see the notes after them.", "values": {"neel_temperature_K": null, "mean_field_temperature_K": null, "curie_weiss_temperature_K": -3.8, "model_keeps_the_order": false, "magnon_bandwidth_meV": null, "mean_spins_with_what_they_induce_μB": {"Co": 3.0}, "chief_couplings": [{"pair": "Co–Co", "distance_Å": 5.14, "neighbours": 4, "spins": "parallel", "J_meV": 0.11}, {"pair": "Co–Co", "distance_Å": 5.45, "neighbours": 2, "spins": "opposed", "J_meV": -0.12}, {"pair": "Co–Co", "distance_Å": 5.72, "neighbours": 2, "spins": "parallel", "J_meV": -0.17}, {"pair": "Co–Co", "distance_Å": 6.2, "neighbours": 2, "spins": "opposed", "J_meV": 0.07}, {"pair": "Co–Co", "distance_Å": 6.41, "neighbours": 2, "spins": "opposed", "J_meV": 0.03}, {"pair": "Co–Co", "distance_Å": 7.08, "neighbours": 2, "spins": "parallel", "J_meV": -0.02}, {"pair": "Co–Co", "distance_Å": 8.43, "neighbours": 4, "spins": "opposed", "J_meV": -0.25}]}, "structure": {"cell": {"a": 12.286, "b": 5.719, "c": 7.079}, "sites": [["Ba", "4c", 0.0991, 0.25, 0.0786], ["Y", "4c", 0.2083, 0.25, 0.6205], ["Y", "4c", 0.4256, 0.25, 0.9005], ["Co", "4c", 0.3473, 0.25, 0.3069], ["O", "4c", 0.3981, 0.25, 0.5752], ["O", "8d", 0.0653, 0.5039, 0.6672], ["O", "8d", 0.2249, 0.0017, 0.3605]], "relaxed_in": "r²SCAN+U (U = 2.3 eV on Co)", "starting_structure": "a measured one from the Crystallography Open Database"}, "ground_state": {"method": "r²SCAN+U", "program": "dft", "energy_above_hull_meV_per_atom": 0, "magnetic_order": "antiferromagnetic"}, "notes_on_the_results": {"notes": ["They are fitted to E = −Σ J e·e over pairs of unit vectors, so a positive J favours parallel spins. There are 7 couplings, out to 8.4 Å, which take in those of longer bonds. The fit misses the energies by 0.00 meV per spin, where those energies span 1.5 meV per spin. One of the orders lies 0.21 meV per spin below the calculated order.", "All of one atom's couplings add up to: Co +1.07 meV. In such a sum each counts as positive where it favours this order. In the model, parallel spins lie 1.0 meV per spin above this order, with the structure held.", "Cooled in UppASD, the model ends in a spiral or canted state, 0.21 meV per spin below this order. That gain is 28.5% of the cooled state's energy. In that state the Co–Co pairs at 5.14 Å that are parallel in this order have a mean cosine of 0.00, and the Co–Co pairs at 5.72 Å that are parallel in this order have a mean cosine of −1.00.", "In a classical Monte Carlo (UppASD) the cooled state orders at 3.8 K, against 5.8 K in mean field. Since that state isn't the collinear order that was calculated, neither of its temperatures is given as a value. The order's stiffness depends on distant couplings, which stand in for all longer ones, so the Monte Carlo's figure is rough."]}, "run_times": {"this_property": ["r²SCAN+U single point, 15 runs (spin-polarised): from 19 s (36 atoms, 24 k-points) to 80 s (72 atoms, 16 k-points) on 16 vCPUs (AMD EPYC), summing to 11 min.", "UppASD, classical Heisenberg Monte Carlo temperature scan with the model's ground state (4 spins and 36 couplings per cell, supercells of some thousands of spins): 28 s on 16 vCPUs (AMD EPYC).", "Together these used 3.1 vCPU-hours."]}}